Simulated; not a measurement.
{"formula": "POF", "space_group": "P2_1", "property": "dielectric response", "method": {"name": "r²SCAN perturbation theory for the field, and r²SCAN+rVV10 finite displacements for the vibrations, at 0 K", "program": "dft", "known_error": "In our tests against measurements, in r²SCAN, electronic permittivities of main-group and closed-shell compounds were typically 4% too high (65 crystals), and static ones under 20 were 4% off (85, mostly measured at room temperature)."}, "notes": ["The indices and the reflectance, at normal incidence, hold well below the gap and above the vibrations, and the polarisability is by Clausius and Mossotti's relation. A single permittivity is a mean over directions, and the single index and the reflectance follow from the mean electronic permittivity. The principal indices are listed lowest first, and the birefringence is their spread.", "Tensors have x along a and y in the plane of a and b, and a Born tensor is that of the atom at its site's listed position, with a row for each direction of the field.", "The listed frequencies are harmonic, at Γ and transverse, with each degenerate set given once. Stability away from Γ wasn't calculated.", "The static permittivity is for a cell that keeps its shape, so it leaves out any part from a piezoelectric strain.", "The remaining notes are on the crystal's structure and ground state.", "The gap in r²SCAN+rVV10 is typically 20 to 30% too narrow, by our tests."], "caution": "The crystal's structure or ground state is in some doubt; see the notes after the results.", "structure": {"cell": {"a": 4.545, "b": 4.298, "c": 4.873, "beta": 106.96}, "sites": [["P", "2a", 0.0522, 0, 0.2215], ["O", "2a", 0.1312, 0.7855, 0.9685], ["F", "2a", 0.3848, 0.1521, 0.323]], "relaxed_in": "r²SCAN+rVV10", "starting_structure": "a calculated one from the Alexandria database"}, "values": {"static_permittivity": 4.42, "electronic_permittivity": 2.69, "ionic_permittivity": 1.74, "refractive_index": 1.64, "principal_refractive_indices": [1.506, 1.661, 1.743], "birefringence": 0.237, "reflectance_below_the_gap": 0.059, "electronic_polarisability_Å3_per_formula_unit": 3.91, "static_permittivity_tensor": [[2.83, 0, -0.03], [0, 6.26, 0], [-0.03, 0, 4.18]], "electronic_permittivity_tensor": [[2.27, 0, -0.04], [0, 3.04, 0], [-0.04, 0, 2.76]], "born_charges_e": [{"site": "P", "mean": 2.66, "tensor": [[2.07, 0, 0.04], [-0.7, 3.28, 0.09], [0.03, -0.03, 2.64]]}, {"site": "O", "mean": -1.79, "tensor": [[-0.75, -0.14, 0.1], [0.4, -2.59, -1.97], [0.5, -0.97, -2.02]]}, {"site": "F", "mean": -0.88, "tensor": [[-1.32, -0.43, -0.15], [-0.37, -0.69, -0.03], [-0.54, -0.25, -0.62]]}], "infrared_active_frequencies_cm-1": [79, 108, 130, 247, 263, 318, 444, 454, 497, 583, 650, 751, 777, 799, 926], "permittivity_that_each_adds": [0.01, 0.0, 0.07, 0.18, 0.01, 0.08, 0.03, 0.1, 0.06, 0.25, 0.19, 0.44, 0.18, 0.02, 0.12], "other_optical_frequencies_cm-1": [], "highest_polar_longitudinal_frequency_cm-1": 1000}, "ground_state": {"method": "r²SCAN+rVV10", "program": "dft", "energy_above_hull_meV_per_atom": 127, "magnetic_order": "none"}, "notes_on_the_results": {"notes": ["Of the 1.74 that the ions add to the mean permittivity, 0.44 comes from the vibration at 751 cm⁻¹ (kinetic energy 68% O and 30% P), 0.25 from that at 583 cm⁻¹ (60% P and 39% O) and 0.19 from that at 650 cm⁻¹ (51% P and 44% O). The lowest vibration that adds 0.1 or more is at 247 cm⁻¹ (38% O, 35% P and 27% F), and adds 0.18. The polar vibrations' mean frequency, weighted by what each adds and taken over inverse squares, is 480 cm⁻¹. That leaves out those under 247 cm⁻¹, which together add only 0.08.", "The lowest optical vibration's kinetic energy is 60% F, 25% P and 15% O, and the highest one's 75% O and 19% P.", "The remaining notes are on the crystal's structure and ground state.", "The crystal's relaxation moved far from the starting structure.", "The crystal's relaxation began in space group P1 with 6 atoms in the primitive cell, and ended within 0.03 Å of the higher symmetry of space group P2_1."]}, "run_times": {"this_property": ["r²SCAN+rVV10 finite-difference Γ-point phonons with their ground state (6 atoms, 96 k-points): 24 s on 16 vCPUs (Intel Xeon).", "r²SCAN DFPT permittivity and Born charges with their ground state (6 atoms, 96 k-points, further k-points of its own for the field's response): 25 s on 4 vCPUs (Intel Xeon).", "Together these used 8.1 vCPU-minutes."]}}